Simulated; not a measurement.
{"formula": "Rb2KHgF5", "space_group": "Immm", "property": "electric field gradients and quadrupole couplings", "method": {"name": "r²SCAN", "program": "dft", "known_error": "These runs use's own PAW data, which differ from the ground state's."}, "notes": ["The gradients are for atoms at rest. Vzz is the tensor's principal value of largest size. A coupling is the size of eQVzz/h, for the isotope's tabulated quadrupole moment Q (Stone, IAEA, INDC(NDS)-0833, 2021). A site's number counts its element's sites in the structure's order.", "Spin–orbit coupling is left out, which can move the gradients at and beside Hg. In our tests it moved some heavy elements' by next to nothing, and Bi's in Bi₂Se₃ by over half.", "We haven't compared a gradient at Hg with measurement, so the known error doesn't cover it.", "The remaining notes are on the crystal's structure and ground state.", "The gap of a halide in r²SCAN is typically 25 to 35% too narrow, by our tests.", "With spin–orbit coupling a gap in r²SCAN is usually too narrow, so it needn't be nearer the real one than the gap without."], "caution": "Some of these results are doubtful; see the notes after them.", "values": {"sites": {"Rb": {"Vzz_1e21_V_per_m2": -5.97, "asymmetry": 0.02, "isotope": "87Rb", "quadrupole_coupling_size_MHz": 19.3, "highest_NQR_line_MHz": 9.63}, "K": {"Vzz_1e21_V_per_m2": 1.24, "asymmetry": 0.88, "isotope": "39K", "quadrupole_coupling_size_MHz": 1.81, "highest_NQR_line_MHz": 1.02}, "Hg": {"Vzz_1e21_V_per_m2": 2.5, "asymmetry": 0.75, "Vzz_axis": "along b", "isotope": "201Hg", "quadrupole_coupling_size_MHz": 23.4, "highest_NQR_line_MHz": 12.7}, "F1": {"Vzz_1e21_V_per_m2": 10.7, "asymmetry": 0.16}, "F2": {"Vzz_1e21_V_per_m2": 5.37, "asymmetry": 0.21}}}, "structure": {"cell": {"a": 4.444, "b": 6.306, "c": 13.357}, "sites": [["Rb", "4i", 0, 0, 0.2907], ["K", "2b", 0, 0.5, 0.5], ["Hg", "2d", 0.5, 0, 0.5], ["F", "2c", 0.5, 0.5, 0], ["F", "8l", 0, 0.2495, 0.1257]], "relaxed_in": "r²SCAN", "starting_structure": "a calculated one from the Alexandria database"}, "ground_state": {"method": "r²SCAN", "program": "dft", "energy_above_hull_meV_per_atom": 64, "magnetic_order": "none"}, "notes_on_the_results": {"notes": ["Where the asymmetry is near 1, Vzz's sign and axis say little."]}, "run_times": {"this_property": ["r²SCAN single point with electric field gradients (9 atoms, 192 k-points): 33 s on 4 vCPUs (Intel Xeon)."]}}